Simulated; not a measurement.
{"formula": "BaMg3Sn3", "space_group": "P2_1/m", "property": "band gap", "method": {"name": "HSE06, without phonons or spin–orbit coupling, but for the values that name the coupling", "program": "dft", "known_error": "In our tests HSE06 closed several narrow gaps, of up to 0.3 eV, and an optical one of 0.75 eV. A zero can also be false where the real crystal has a lower symmetry."}, "notes": ["The remaining notes are on the crystal's structure and ground state.", "r²SCAN puts grey tin, the reference for Sn, about 0.1 eV per atom too far below white tin, the metal (against the real difference in Mehl et al., arXiv:2010.07168). So a metal's formation energy can be about 0.1 eV too high for each Sn atom, as our fit to measured intermetallics also finds, with a wide scatter. That changes its energy above the hull only where elemental Sn is a competing phase."], "values": {"band_gap_eV": 0.0, "band_gap_with_spin_orbit_eV": 0.0}, "structure": {"cell": {"a": 7.891, "b": 4.983, "c": 10.654, "beta": 94.5}, "sites": [["Ba", "2e", 0.0688, 0.25, 0.2011], ["Mg", "2e", 0.2235, 0.25, 0.6383], ["Mg", "2e", 0.5246, 0.25, 0.4066], ["Mg", "2e", 0.6228, 0.25, 0.9918], ["Sn", "2e", 0.2509, 0.25, 0.9045], ["Sn", "2e", 0.5907, 0.25, 0.7107], ["Sn", "2e", 0.8805, 0.25, 0.5237]], "relaxed_in": "r²SCAN", "starting_structure": "a calculated one from the Alexandria database"}, "ground_state": {"method": "r²SCAN", "program": "dft", "energy_above_hull_meV_per_atom": 103, "band_gap_eV": 0.0, "band_gap_with_spin_orbit_eV": 0.0, "magnetic_order": "none"}, "notes_on_the_results": {"notes": ["The valence and conduction bands overlap, by at least 0.61 eV.", "When HSE06 is made self-consistent with spin–orbit coupling, any gap is still under 0.05 eV."]}, "run_times": {"this_property": ["HSE06 single point with band energies (14 atoms, 36 k-points, bands at 10 k-points): 45 s on 32 vCPUs (Intel Xeon).", "HSE06+SOC single point with band energies (14 atoms, 36 k-points, bands at 2 k-points): 2.8 min on 32 vCPUs (AMD EPYC).", "Together these used 1.9 vCPU-hours."]}}